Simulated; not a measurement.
{"formula": "Sc8Se", "space_group": "P-62m", "property": "optical response and colour of a metal", "method": {"name": "r²SCAN", "program": "dft", "known_error": "In our tests on 21 metals, its reflectance near 633 nm missed the measured one by 4 percentage points in the median, but by 19 to 28 in copper, TiN and AuAl₂, and in an earlier test by 38 in VN."}, "notes": ["The spectrum is that of independent particles, without local fields or spin–orbit coupling. The free electrons' damping isn't calculated, but taken as 0.1 eV. The transitions between bands are smeared by 0.1 eV, and their lifetimes, which would smooth peaks and dips, are left out.", "A reflectance is a flat surface's at normal incidence, and the colour is that of its mirror reflection in daylight. They and ε are means over polarisations. The film is free-standing and has that mean ε, and the sunlight is AM1.5G. The sphere is far smaller than the wavelength, and a value for a range is a mean over photon energy.", "The lowest plasmon is taken as the first energy at which ε₁ rises through zero with an ε₂ under 2, or under 5 if that zero is sharp. The strongest peak of energy loss can lie far higher. Over 8 eV ε₁ often grazes zero, so the plasmon can be many eV wide, and another zero could have counted. Its energy hasn't been tested against measurement."], "structure": {"cell": {"a": 8.313, "c": 3.511}, "sites": [["Sc", "2c", "1/3", "2/3", 0], ["Sc", "3f", 0.2629, 0, 0], ["Sc", "3g", 0.6053, 0, 0.5], ["Se", "1b", 0, 0, 0.5]], "relaxed_in": "r²SCAN", "starting_structure": "a guess, made by putting other elements into another crystal's structure, and relaxing or resizing it with learned potentials"}, "values": {"unscreened_plasma_energy_of_free_electrons_eV": 2.43, "least_unscreened_plasma_energy_over_polarisations_eV": 1.55, "polarisation_of_plasmon_and_onset": "along c", "lowest_plasmon_eV": 10.68, "interband_onset_eV": null, "reflectance_percent": {"450 nm": 48, "550 nm": 56, "633 nm": 53, "650 nm": 52}, "permittivity_at_633_nm": {"ε1": 3.0, "ε2": 22}, "interband_ε2": {"0.5 eV": 16, "0.75 eV": 13, "1 eV": 23, "1.25 eV": 24, "1.5 eV": 25, "2 eV": 22, "3 eV": 9.1, "5 eV": 5.4}, "colour_CIELAB": {"L*": 79, "a*": -4, "b*": 6, "C*": 8}, "sunlight_absorbed_by_an_opaque_piece_percent": 48, "daylight_through_a_10_nm_film_percent": 24, "width_of_hyperbolic_range_eV": 0.02, "absorption_of_a_small_sphere_in_water_um2_per_um3": {"400 to 700 nm": 20, "700 to 1350 nm": 5.0}, "mean_interband_ε2_from_800_to_2500_nm": 20}, "ground_state": {"method": "r²SCAN", "program": "dft", "energy_above_hull_meV_per_atom": 12, "magnetic_order": "none"}, "notes_on_the_results": {"notes": ["The free electrons' plasma energy is 2.43 eV (1.5 across c and 3.6 along c). The plasmon is given for light polarised along c, where the crystal conducts best. That polarisation's ε₁ first rises through zero at 0.79 eV, but with an ε₂ of 12 that is too damped to count as a plasmon. The lowest zero that is sharp, or has little loss, is the plasmon at 10.68 eV. By axis, the lowest plasmons are: 5.56 eV (a zero at 0.12 eV is too damped) across c and none under 8 eV (a zero at 0.79 eV is too damped) along c.", "Up to 8 eV, the mean ε₂ of the transitions between bands has local peaks of 25 at 1.4 eV and 5.8 at 6.0 eV. For light polarised along c, the ε₂ of the transitions between bands is already over 1 at 0.3 eV, the lowest energy that is looked at, so no onset is given. A clear window, in which it stays under 1 just above the plasmon, is looked for only where the plasmon lies under 5 eV.", "The absorption of a small sphere of it in water has no strong, clear peak between 0.5 and 5 eV, but rises to 80 μm² per μm³ by 5 eV. The sphere's plasmon needs ε₁ near −3.5 and a small ε₂.", "From 4.49 eV to 5.03 eV, ε₁ is negative for one polarisation and positive for another, and that is the widest of several such stretches. But to count as hyperbolic it has to be larger in size than ε₂ in both, and no such range is 0.05 eV wide. Within that stretch it comes nearest at 4.84 eV, where ε is −0.99 + 5.3i across c and 0.69 + 5.4i along c."]}, "run_times": {"this_property": ["r²SCAN single point with independent-particle optics (9 atoms, 324 k-points, 100 empty bands): 20 min on 4 vCPUs (AMD EPYC)."]}}